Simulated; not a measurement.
{"formula": "Sc2NiPt", "space_group": "Amm2", "property": "optical response and colour of a metal", "method": {"name": "r²SCAN", "program": "dft", "known_error": "In our tests on 21 metals, its reflectance near 633 nm missed the measured one by 4 percentage points in the median, but by 19 to 28 in copper, TiN and AuAl₂, and in an earlier test by 38 in VN."}, "notes": ["The spectrum is that of independent particles, without local fields or spin–orbit coupling. The free electrons' damping isn't calculated, but taken as 0.1 eV. The transitions between bands are smeared by 0.1 eV, and their lifetimes, which would smooth peaks and dips, are left out.", "A reflectance is a flat surface's at normal incidence, and the colour is that of its mirror reflection in daylight. They and ε are means over polarisations. The film is free-standing and has that mean ε, and the sunlight is AM1.5G. The sphere is far smaller than the wavelength, and a value for a range is a mean over photon energy.", "The lowest plasmon is taken as the first energy at which ε₁ rises through zero with an ε₂ under 2, or under 5 if that zero is sharp. The strongest peak of energy loss can lie far higher. Over 8 eV ε₁ often grazes zero, so the plasmon can be many eV wide, and another zero could have counted. Its energy hasn't been tested against measurement."], "caution": "The crystal's structure or ground state is in some doubt; see the notes after the results.", "values": {"unscreened_plasma_energy_of_free_electrons_eV": 4.53, "least_unscreened_plasma_energy_over_polarisations_eV": 3.27, "polarisation_of_plasmon_and_onset": "along a", "lowest_plasmon_eV": 11.6, "interband_onset_eV": null, "reflectance_percent": {"450 nm": 50, "550 nm": 56, "633 nm": 56, "650 nm": 56}, "permittivity_at_633_nm": {"ε1": -1.9, "ε2": 19}, "interband_ε2": {"0.5 eV": 42, "0.75 eV": 35, "1 eV": 27, "1.25 eV": 26, "1.5 eV": 24, "2 eV": 19, "3 eV": 12, "5 eV": 9.9}, "plasmonic_quality_−ε1/ε2_at_633_nm": 0.1, "colour_CIELAB": {"L*": 79, "a*": -2, "b*": 4, "C*": 5}, "sunlight_absorbed_by_an_opaque_piece_percent": 41, "daylight_through_a_10_nm_film_percent": 24, "width_of_hyperbolic_range_eV": 0.0, "absorption_of_a_small_sphere_in_water_um2_per_um3": {"400 to 700 nm": 17, "700 to 1350 nm": 5.5}, "mean_interband_ε2_from_800_to_2500_nm": 30}, "structure": {"cell": {"a": 4.234, "b": 3.448, "c": 9.658}, "sites": [["Sc", "2a", 0, 0, 0], ["Sc", "2b", 0.5, 0, 0.2824], ["Ni", "2a", 0, 0, 0.7245], ["Pt", "2b", 0.5, 0, 0.5621]], "relaxed_in": "r²SCAN", "starting_structure": "a calculated one from the Alexandria database"}, "ground_state": {"method": "r²SCAN", "program": "dft", "energy_above_hull_meV_per_atom": 41, "magnetic_order": "none"}, "notes_on_the_results": {"notes": ["The free electrons' plasma energy is 4.53 eV (5.4 along a, 4.7 along b and 3.3 along c). The plasmon is given for light polarised along a, where the crystal conducts best. That polarisation's ε₁ first rises through zero at 1.23 eV, but with an ε₂ of 20 that is too damped to count as a plasmon. The lowest zero that is sharp, or has little loss, is the plasmon at 11.60 eV.", "Up to 8 eV, the mean ε₂ of the transitions between bands has a local peak of 12 at 4.8 eV. For light polarised along a, the ε₂ of the transitions between bands is already over 1 at 0.3 eV, the lowest energy that is looked at, so no onset is given. A clear window, in which it stays under 1 just above the plasmon, is looked for only where the plasmon lies under 5 eV.", "At 633 nm, by axis, ε is −1.1 + 19i along a, −6.8 + 18i along b and 2.3 + 21i along c. Depending on the polarisation, it reflects 54% along a, 60% along b and 53% along c, a contrast of 8 points by the unrounded values.", "The absorption of a small sphere of it in water has no strong, clear peak between 0.5 and 5 eV, but rises to 54 μm² per μm³ by 5 eV. The sphere's plasmon needs ε₁ near −3.5 and a small ε₂.", "From 0.42 eV to 1.69 eV, ε₁ is negative for one polarisation and positive for another, and that is the widest of several such stretches. But to count as hyperbolic it has to be larger in size than ε₂ in both, and no such range is 0.05 eV wide. Within that stretch it comes nearest at 0.92 eV, where ε is −18 + 17i along a, −22 + 36i along b and 14 + 37i along c.", "The remaining notes are on the crystal's structure and ground state.", "Another structure of this formula, one from the Materials Project in space group Fm-3m, lies 40 meV per atom below the crystal."]}, "run_times": {"this_property": ["r²SCAN single point with independent-particle optics (4 atoms, 864 k-points, 432-point k-mesh for the optics, 73 bands, k·p interpolation between the k-points): 47 s on 4 vCPUs (Intel Xeon)."]}}